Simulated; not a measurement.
{"formula": "GaAs", "space_group": "F-43m", "property": "point defect", "of": {"defect": "interstitial Co"}, "method": {"name": "r²SCAN supercell at one k-point, searched from several starting structures in PBEsol, corrected for its size, and set against HSE06's band edges, with the energies of the states that are stable or nearly so from a larger supercell of 128 atoms", "program": "VASP 6.6.1, with our DFT code for the band edges and the permittivity, and pydefect 0.10.1 for the correction", "known_error": "Twenty-nine levels of Ti to Cu, nearly all in tetrahedral semiconductors, were 0.2 eV from measured ones on average, but both in gaps of over 3.5 eV were 0.8 too high; formation energies were 0.5 eV off for Schottky and Frenkel pairs, nearly all in halides, and a like calculation of neutral oxygen vacancies was 0.8 eV off; those tests had no larger supercell."}, "caution": "Some of these results are doubtful; see the notes after them.", "values": {"host_band_gap_eV": 1.35, "stable_charges": [1, 0], "further_charges_may_be_stable": true, "transition_levels": [{"charges": "+1/0", "above_valence_band_eV": null, "below_conduction_band_eV": null}], "formation_energy_with_fermi_level_at_valence_band_top_eV": {"+2": 1.82, "+1": 1.25, "0": null, "-1": 4.39}, "formation_energy_with_fermi_level_in_mid_gap_eV": 1.93, "growth_for_these_energies": {"favours_the_defect": "most", "chemical_potentials_from_elements_at_0_K_eV": {"Co": 0.0}, "in_equilibrium_with": ["elemental Co"]}, "unpaired_electrons": {"+1": 2}}, "structure": {"cell": {"a": 5.666}, "sites": [["Ga", "4a", 0, 0, 0], ["As", "4c", 0.25, 0.25, 0.25]], "relaxed_in": "r²SCAN", "starting_structure": "a measured one from the Crystallography Open Database"}, "ground_state": {"method": "r²SCAN", "program": "our DFT code", "energy_above_hull_meV_per_atom": 0, "magnetic_order": "none"}, "notes_on_the_results": {"notes": ["Charges from +3 to −1 were calculated, in a supercell of 54 atoms whose images lie 12.0 Å apart. There, at one mean-value k-point, away from Γ, VASP relaxed 30 defect structures with PBEsol, and then, with r²SCAN, the best at each charge that the defect held. A relaxation stops, often at its first step in the second functional, once it is predicted to gain under 4 meV more in the first or 8 meV in the second, and that gain is counted. One that runs out of steps may have up to 50 meV left. The size correction (after Kumagai and Oba) uses a static permittivity of 13.6.", "Aligned by the mean electrostatic potential, HSE06's valence-band top lies 0.16 eV below r²SCAN's, and its conduction-band bottom 0.25 eV above r²SCAN's, whose gap is 0.94 eV with the supercell's settings. Unless it is said below, a deep level stays put while those edges move, so its depth changes by that edge's shift.", "With r²SCAN, VASP also relaxed the states that are stable or nearly so in a larger supercell, of 128 atoms whose images lie 16.0 Å apart, and corrected them likewise. That changed their energies by −0.01 eV at +1 and +0.01 eV at 0. The results include those changes, while the structures and any other state's energy are the first cell's. Counting from the valence-band top, the first cell alone gave (+1/0) not settled.", "The level (+1/0) isn't given: a further electron may well be held like the one before it, but this method can't show how deeply. It isn't known whether the defect can turn negative.", "At a charge of +1, with two unpaired electrons and 93% of the atoms' spin on one Co, it has 4 Ga at 2.53 to 2.56 Å and 6 As at 2.82 to 2.86 Å.", "At a charge of −1 it or the atoms near it can rearrange, but the best such structure that was found misses being stable by 0.44 eV where it comes nearest: it has 3 As at 2.29 to 2.55 Å and 3 Ga at 2.37 to 2.65 Å.", "Where Co has a partly filled d or f shell, its levels are less sure, since r²SCAN misplaces such a shell. At a charge of +3 a state with two unpaired electrons lay lowest in PBEsol, but had some of its charge in a band. So the one that was kept, with four unpaired electrons, may be an excited state, and that charge more stable than it seems.", "These further numbers aren't settled. By r²SCAN's own states, at +3, +2, +1, 0 and −1, (+1/0) lies 0.21 eV inside the conduction band.", "These numbers aren't settled, and are only for information. With the Fermi level at the valence-band top, the formation energy came out at 2.60 eV or less at a charge of 0. A bound isn't a run's energy, but that of the next charge with a weakly bound carrier added.", "With the Fermi level at the valence-band top, the formation energy is 2.49 eV at a charge of +3. By these runs that charge is never stable, and in a larger cell the defect may not keep it.", "At a charge of +2, where it isn't stable, the last carriers may be the band's own, which only so small a cell holds near the defect. Only its likeliest places were calculated, so a lower one may have been missed. Only the nearest neighbours are listed, so longer bonds may be left out.", "The functionals r²SCAN and DD-RSH-CAM agree that this defect can turn positive (a donor level), but not on its charges: in r²SCAN it is stable at a charge of +1 and 0; in DD-RSH-CAM at +2, +1 and 0. A level counts here however deep it is, and needn't dope the crystal. Further charges may be stable in each. The defect has no settled list of charges in HSE06. No level has a value in two of them. These results aren't independent: each hybrid starts from r²SCAN's structures and spins and tries no other charge, and r²SCAN takes HSE06's band edges.", "Across a series of dopants between the atoms in this crystal, r²SCAN, HSE06 and DD-RSH-CAM mostly agree on the trend of the levels that all three give as values. Among 16 dopants, 66 pairs of those levels have the same charges and lie at least 5% of the gap apart in some functional, and all three put 65 of these pairs in the same order. That leaves out any level that one of them doesn't settle, on which they may agree less. On whether a dopant can turn positive, negative, both or neither anywhere in the gap, they agree for 18 of the 18 whose stable charges all three give.", "The remaining notes are on the crystal's structure and ground state.", "At its size, the gap in r²SCAN is typically 20 to 40% too narrow, by our tests, and can be under half the real one."]}, "run_times": {"this_property": ["Our DFT code, r²SCAN single point (2 atoms, 6×6×6 k-mesh): 3 s on 4 vCPUs (AMD EPYC).", "Our DFT code, HSE06 single point with band energies (2 atoms, 7×7×7 k-mesh, bands at 1 k-point): 8 s on 16 vCPUs (AMD EPYC).", "Our DFT code, r²SCAN single point with band energies (2 atoms, 7×7×7 k-mesh, bands at 4 k-points): 4 s on 4 vCPUs (AMD EPYC).", "Our DFT code, r²SCAN DFPT Γ-point phonons, permittivity and Born charges with their ground state (2 atoms, 8×8×8 k-mesh, further k-points of its own for the field's response): 16 s on 4 vCPUs (Intel Xeon).", "pydefect, finite-size charge corrections, 34 runs: 1 to 3 s each on 4 vCPUs (AMD EPYC), summing to 82 s.", "Its runs, timed or not, include those on the perfect crystal, and any on an element, but not those behind its hull of competing phases."]}}